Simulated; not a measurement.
{"formula": "Ag2CdSnSe2S2", "space_group": "Fmm2", "property": "surface energy and band edges", "of": {"face": "(1 0 1)", "terminations": ["S, with CdSn at 2.41 Å beneath it as cut", "Se2S, with 2 Ag at 0.73 Å beneath it as cut"]}, "method": {"name": "r²SCAN+rVV10 on a slab, with HSE06 for the band edges that are marked so", "program": "dft", "known_error": "In our tests on ten faces, ionisation energies were on average 0.4 eV off in HSE06 and 0.8 in r²SCAN, and up to 1.1 and 1.7 too low (MgO), and seven faces' affinities 0.3 and 0.4 eV off on average, and up to 0.9 and 1.2; the surface energy is untested."}, "notes": ["The cut breaks 3.3 Ag–S (2.51 Å), 3.3 Ag–Se (2.65 Å) and 3.3 Cd–S (2.56 Å) bonds per nm², for the two new faces together.", "The slab's two sides differ, so its energy and stress are their means, and any pair of numbers is in the order of the terminations.", "The slab is bare and stoichiometric. A learned potential (PET-OMat) chose its cut and starting positions, from which r²SCAN+rVV10 relaxed it, with its middle held. A reconstruction may have been missed.", "The values leave out spin–orbit coupling.", "The remaining notes are on the crystal's structure and ground state.", "r²SCAN+rVV10 puts Cu's and Ag's filled d levels too high, so such a compound's gap is typically 0.6 to 1.1 eV too narrow, and can close."], "caution": "Some of these results are doubtful; see the notes after them.", "structure": {"cell": {"a": 8.147, "b": 8.372, "c": 12.096}, "sites": [["Ag", "8b", 0.25, 0.25, 0], ["Cd", "4a", 0, 0, 0.2307], ["Sn", "4a", 0, 0, 0.7364], ["Se", "8c", 0, 0.2445, 0.8604], ["S", "8d", 0.2376, 0, 0.6143]], "relaxed_in": "r²SCAN+rVV10", "starting_structure": "a calculated one from the Open Quantum Materials Database", "slab": {"atoms": 48, "thickness_A": 20.3, "surface_cell": {"a": 7.29, "b": 8.37, "gamma": 90.0}}}, "values": {"mean_surface_energy_J_per_m2": 0.56, "ionisation_energy_eV": [6.91, 5.74], "electron_affinity_eV": [6.6, 5.44], "ionisation_energy_hse06_eV": [7.33, 6.16], "electron_affinity_hse06_eV": [6.42, 5.25], "mean_tensile_surface_stress_averaged_over_directions_N_per_m": 0.2, "outer_atoms_move_out_from_slab_middle_A": [{"S": 0.09}, {"S": 0.14, "Se": 0.3}]}, "ground_state": {"method": "r²SCAN+rVV10", "program": "dft", "energy_above_hull_meV_per_atom": 24, "magnetic_order": "none"}, "notes_on_the_results": {"notes": ["Another cut of this face, which the learned potential puts about as low or lower, wasn't calculated to the end or failed a check."]}, "run_times": {"this_property": ["The learned potential PET-OMat, first guess at the structure, which DFT may not use (8 atoms): 12 s on 4 vCPUs (AMD EPYC).", "The learned potential PET-OMat, screening and relaxations of candidate slabs, 4 runs (at most 128 atoms): from 51 s (1 face) to 2.5 min (13 faces) on 16 vCPUs (Intel Xeon), summing to 5.4 min.", "r²SCAN+rVV10 single point, 29 runs: from 12 s (8 atoms, 160 k-points) to 11 min (96 atoms, 25 k-points, cell with vacuum) on 16 vCPUs (AMD EPYC), summing to 59 min.", "r²SCAN+rVV10 single point, 4 runs: from 24 s (8 atoms, 150 k-points) to 71 s (16 atoms, 80 k-points) on 4 vCPUs (AMD EPYC), summing to 2.8 min.", "r²SCAN+rVV10 relaxation in a fixed cell, 6 runs (cell with vacuum): from 58 s (32 atoms, 12 k-points, 6 steps) to 2.5 min (64 atoms, 8 k-points, 7 steps) on 16 vCPUs (AMD EPYC), summing to 10 min.", "r²SCAN+rVV10 single point with band energies, 3 runs (cell with vacuum): from 2.1 min (48 atoms, 16 k-points, bands at 16 k-points) to 4.2 min (64 atoms, 10 k-points, bands at 22 k-points) on 16 vCPUs (AMD EPYC), summing to 8.9 min.", "r²SCAN+rVV10 single point with band energies, 2 runs (8 atoms, bands at 1 k-point): 14 s (75 k-points) and 18 s (5×5×5 k-mesh) on 4 vCPUs (AMD EPYC).", "HSE06 single point with band energies (8 atoms, 75 k-points, bands at 1 k-point): 44 s on 16 vCPUs (AMD EPYC).", "HSE06 single point, 4 runs: from 48 s (8 atoms, 75 k-points) to 22 min (32 atoms, 6 k-points, cell with vacuum) on 16 vCPUs (AMD EPYC), summing to 57 min.", "Together these used 38 vCPU-hours.", "These runs were for 6 cuts of its faces together."]}}